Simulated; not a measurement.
{"formula": "FePt3", "space_group": "Pm-3m", "property": "relaxed structure and ground state", "method": {"name": "r²SCAN", "program": "dft", "spin_orbit_shift_from": {"band gap": "r²SCAN+SOC", "formation energy": "r²SCAN+SOC"}, "in_general": "The crystal is relaxed with density functional theory in a plane-wave PAW code, using r²SCAN, a meta-GGA functional, with spin. DFT starts from a learned potential's guess (PET-MAD or PET-OMat) where that lies near the starting structure, and from the starting structure too where the guess goes far. A few collinear magnetic orders are tried wherever a moment survives, and the relaxation keeps the starting symmetry unless such an order lowers it. All this is at 0 K, for perfectly ordered crystals, without zero-point energy, spin–orbit coupling, a Hubbard U or long-range dispersion forces.", "caveats": ["In our tests r²SCAN made most magnetic metals' net moments too large, a few by over half. A weak moment can be several times too large, and even a large one may not be real.", "r²SCAN puts the magnetic metals Cr, Fe and Co too low in energy beside many of their compounds, so one that has been made can seem unstable, most of all where that element is among its competing phases. In our tests, the formation energies of CoSb, Co₂P, Zr₂Co, HfCo₂, FeGe, FeSi and Cr₃Si lay about 0.1 to 0.2 eV per atom above measured ones, but those of Pt's alloys with Cr or Fe (CrPt₃, FePt, FePt₃ and Fe₃Pt) lay about as far below."]}, "notes": ["r²SCAN puts the magnetic metals Cr, Fe and Co too low in energy beside many of their compounds, so one that has been made can seem unstable, most of all where that element is among its competing phases. In our tests, the formation energies of CoSb, Co₂P, Zr₂Co, HfCo₂, FeGe, FeSi and Cr₃Si lay about 0.1 to 0.2 eV per atom above measured ones, but those of Pt's alloys with Cr or Fe (CrPt₃, FePt, FePt₃ and Fe₃Pt) lay about as far below.", "In our tests r²SCAN made most magnetic metals' net moments too large, a few by over half. A weak moment can be several times too large, and even a large one may not be real."], "caution": "Some of these results are doubtful; see the notes after them.", "structure": {"cell": {"a": 3.884}, "sites": [["Fe", "1a", 0, 0, 0], ["Pt", "3c", 0, 0.5, 0.5]], "relaxed_in": "r²SCAN", "starting_structure": "a measured one from the Crystallography Open Database", "before_relaxation": {"space_group": "Pm-3m", "cell": {"a": 3.864}, "sites": [["Fe", "1a", 0, 0, 0], ["Pt", "3c", 0, 0.5, 0.5]]}}, "values": {"volume_Å3_per_atom": 14.65, "density_g_per_cm3": 18.17, "formation_energy_eV_per_atom": -0.299, "cohesive_energy_eV_per_atom": 5.73, "band_gap_eV": 0.0, "formation_energy_with_spin_orbit_eV_per_atom": -0.28, "band_gap_with_spin_orbit_eV": 0.0, "magnetic_order": "antiferromagnetic", "net_spin_moment_μB_per_formula_unit": 0.0, "largest_atomic_spin_moment_μB": 3.61}, "measured": ["Measured at an unlisted temperature: a = 3.864 Å (The Canadian Mineralogist 13, 117, 1975; COD 9013737). The relaxed volume is 1.6% larger."], "notes_on_the_results": {"notes": ["Relaxed FePt₃: space group Pm-3m, 4 atoms in the primitive cell, 14.65 Å³ per atom, 18.17 g/cm³", "Neighbours: Fe has 12 Pt at 2.75 Å [cuboctahedron]. Pt has 4 Fe at 2.75 Å and 8 Pt at 2.75 Å [cuboctahedron]. The shortest Fe–Fe distance is 3.88 Å.", "Formation energy: −0.299 eV per atom, from ferromagnetic bcc Fe (space group Im-3m) and fcc Pt (space group Fm-3m).", "Cohesive energy: 5.73 eV per atom, from free atoms. The elements' own are Fe 4.67, Pt 5.68. The calculated values leave out spin–orbit coupling.", "Magnetism: antiferromagnetic, with no net moment. Spins are opposed in 1/3 of the Fe–Fe pairs at 3.88 Å and in 2/3 at 5.49 Å. The spins form alternating (100) layers, 3.9 Å apart. The moments within atomic spheres, whose radii are about 0.4 of each atom's shortest bond and so grow with it, are Fe ±3.61; Pt ±0.16 and 0.00 μB.", "This is the lowest state found from seven collinear starts. On the structure relaxed from parallel spins, rougher runs with fewer k-points give the states these energies in meV per Fe, by the share of Fe–Fe pairs that are opposed: half at 3.89 Å, −33; 2/3 at 3.89 Å, −30; this order (1/3 at 3.89 Å), −30; parallel, 0; all at 3.89 Å, +39. With each relaxed and with the full k-points, this state lies 36 meV per Fe below parallel spins. The order that is lowest in the list ends 5.4 meV per Fe above this one. The list leaves out the state without moments, which lies at +2146.", "By our own fit to the orders' energies, the couplings compete. So a non-collinear order, which this search leaves out, may be lower.", "This order strains the crystal by up to 0.8%, which is averaged out in the structure above.", "Band gap (r²SCAN): none, so it is a metal. The density of states at the Fermi level, averaged over about 0.1 eV, is 0.73 per eV per atom.", "In r²SCAN it is a metal with spin–orbit coupling and without it. The coupling raises the density of states at the Fermi level by 0.02 per eV per atom, to 0.75.", "Spin moments in μB with the coupling (and without it, on the same k-mesh), started from the ground state's own along c: Fe 3.59 (3.60), Pt 0.00 to 0.15 (0.00 to 0.15). Orbital moments aren't counted.", "In r²SCAN the coupling raises the formation energy by 0.019 eV per atom, to −0.280."], "on_the_method": {"caveats": ["By our own fit to the orders' energies, the couplings compete. So a non-collinear order, which this search leaves out, may be lower."]}}, "run_times": {"this_calculation": ["r²SCAN single point, 10 runs: from 5 s (4 atoms, 256 k-points, spin-polarised) to 11 s (8 atoms, 432 k-points, spin-polarised, light settings) on 4 vCPUs, summing to 86 s.", "r²SCAN single point, 3 runs (spin-polarised): from 13 s (16 atoms, 256 k-points, light settings) to 81 s (16 atoms, 864 k-points) on 16 vCPUs, summing to 2.0 min.", "r²SCAN relaxation (4 atoms, 686 k-points, spin-polarised, 5 steps): 7 s on 4 vCPUs (AMD EPYC).", "r²SCAN relaxation, 3 runs (spin-polarised, 5 steps): from 15 s (4 atoms, 3,456 k-points) to 44 s (8 atoms, 300 k-points) on 16 vCPUs, summing to 90 s.", "r²SCAN single point (4 atoms, 9×9×9 k-mesh, spin-polarised, light settings): 6 s on 4 vCPUs (AMD EPYC).", "r²SCAN single point with band energies (8 atoms, 1,728 k-points, bands at 175 k-points, spin-polarised): 30 s on 16 vCPUs (AMD EPYC).", "r²SCAN single point with density of states (8 atoms, 144 k-points, 1,152-point k-mesh for the density of states, spin-polarised): 19 s on 4 vCPUs (AMD EPYC).", "r²SCAN+SOC single point with density of states (8 atoms, 144 k-points, 1,152-point k-mesh for the density of states): 2.0 min on 16 vCPUs (Intel Xeon).", "Together these used 1.7 vCPU-hours."]}}